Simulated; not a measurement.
{"material": "amorphous B₀.₉Nb₀.₁O₁.₆ on GaN", "family": "amorphous insulators on GaN and silicon carbide", "design": {"channel": "GaN", "host": "B", "guest": "Nb", "share": 0.1, "nitrogen": 0}, "what": "one cell of amorphous B₀.₉Nb₀.₁O₁.₆", "formula": "Nb5B45O80", "method": "Quenched from the melt with the learned potential PET-MAD, which also gave the vibrations, and relaxed with its cell in r²SCAN (our DFT code). The gap with vibrations is from one snapshot, so its difference from the gap at rest is noisy. A gap is at Γ. It passes over one filled level for every 20 anions, and up to as many empty ones that are spread over fewer than ten atoms. The optical permittivity is from r²SCAN in VASP.", "check_against_measurements": {"summary": "Barriers for holes were compared with 18 photoemission values from three groups, mostly of simple oxides on GaN. A change of insulator within one group's values was 0.63 eV off, against 1.03 eV for predicting no change, but among the metal oxides alone it was hardly better than predicting no change. Barriers for electrons failed the same check (1.6 eV off, no better than no change), and oxynitrides, the interface's own dipole and the other properties are unchecked.", "properties": {"barrier for holes": {"bar": "missed, with an error in a change of 0.63 eV, where 0.5 was allowed and predicting no change gives 1.03", "least_change_taken_as_resolved": "0.65 eV"}}, "failed": {"barrier for electrons": "an error in a change of 1.63 eV, against a bar of 0.50 and 1.60 for predicting no change"}}, "known_limit": "Against 12 measured cases on GaN and SiC, ten of this method's conduction edges were within about 0.8 eV, as often high as low. MgO's was about 3 eV too low, and that of an oxide of Al and Ti 1.5 eV too high. So a change in the barrier for electrons between insulators was no better than predicting none.", "caveats": ["By our own rule, a cell is partly crystallised if its cations' strongest Bragg peak is over half a perfect crystal's. Glassy ones have 0.15 to 0.4 of it, and some lie between.", "The hybrid's gaps of these glasses can miss those of real films by about 2 eV either way. Silica's is 9.9 eV against a measured 8.9 (Afanas'ev and Stesmans, 2000), and MgO's barriers on GaN are 2.3 eV for holes and 0.1 for electrons, against a measured 1.2 and 2.8 (Supardan and colleagues, 2019)."], "quench_ps": 13.8, "partly_crystallised": false, "density_g_cm3": 1.817, "optical_permittivity_zz": 2.042, "gap_ev": {"r2scan": 3.993, "hse06": 5.182, "dielectric_dependent_pbe0": 8.394, "dielectric_dependent_pbe0_with_vibrations": 7.994}, "cations": {"B": {"anions_around": 3.022, "median_bond_angstrom": 1.367}, "Nb": {"anions_around": 5.4, "median_bond_angstrom": 1.94}}, "largest_force_left_ev_angstrom": 0.047, "structure_from_learned_potential": {"lattice_angstrom": [[12.551, 0.0, 0.0], [0.0, 12.551, 0.0], [0.0, 0.0, 12.551]], "sites_fractional": [["B", 0.1794, 0.2445, 0.6735], ["B", 0.3216, 0.2646, 0.2876], ["B", 0.8706, 0.7627, 0.088], ["O", 0.4635, 0.4156, 0.6437], ["O", 0.7434, 0.3621, 0.4837], ["B", 0.7479, 0.4704, 0.167], ["B", 0.9869, 0.0239, 0.5261], ["B", 0.469, 0.9989, 0.9781], ["O", 0.9327, 0.3678, 0.4709], ["O", 0.0397, 0.8171, 0.5915], ["O", 0.1548, 0.4922, 0.41], ["B", 0.8559, 0.1048, 0.7988], ["O", 0.9311, 0.0895, 0.2777], ["O", 0.6976, 0.9906, 0.0321], ["O", 0.7339, 0.1734, 0.3468], ["O", 0.8091, 0.922, 0.2625], ["O", 0.8841, 0.6759, 0.024], ["B", 0.4263, 0.7107, 0.4168], ["B", 0.3313, 0.859, 0.0492], ["O", 0.8507, 0.0043, 0.7533], ["B", 0.1573, 0.742, 0.232], ["O", 0.5248, 0.3061, 0.7824], ["O", 0.4472, 0.6428, 0.5019], ["O", 0.675, 0.699, 0.486], ["O", 0.114, 0.6723, 0.6931], ["B", 0.3331, 0.9283, 0.2394], ["O", 0.4064, 0.9125, 0.9941], ["O", 0.9294, 0.6993, 0.688], ["O", 0.2153, 0.2786, 0.3012], ["Nb", 0.4992, 0.1137, 0.2539], ["O", 0.2871, 0.7706, 0.0027], ["O", 0.2316, 0.1593, 0.7218], ["O", 0.8467, 0.6936, 0.4009], ["B", 0.5995, 0.05, 0.4656], ["O", 0.5224, 0.0956, 0.4006], ["O", 0.6763, 0.9883, 0.421], ["B", 0.7529, 0.2131, 0.9473], ["O", 0.5249, 0.2411, 0.6036], ["O", 0.3865, 0.3317, 0.3409], ["B", 0.5821, 0.1532, 0.6375], ["B", 0.245, 0.4291, 0.6233], ["O", 0.1065, 0.1436, 0.2284], ["Nb", 0.4905, 0.5002, 0.5219], ["B", 0.6597, 0.9689, 0.9324], ["O", 0.0385, 0.2778, 0.3478], ["O", 0.8061, 0.5603, 0.1496], ["O", 0.4438, 0.0968, 0.0274], ["B", 0.0179, 0.8756, 0.1608], ["B", 0.8255, 0.7333, 0.6856], ["B", 0.8901, 0.5994, 0.4306], ["O", 0.7036, 0.4543, 0.2657], ["B", 0.7879, 0.9195, 0.7777], ["O", 0.7822, 0.7717, 0.1506], ["B", 0.2803, 0.8496, 0.4158], ["O", 0.2446, 0.3233, 0.6346], ["B", 0.0278, 0.7317, 0.6574], ["O", 0.3381, 0.1237, 0.8764], ["O", 0.3989, 0.6488, 0.096], ["B", 0.8375, 0.4195, 0.4855], ["O", 0.2782, 0.485, 0.155], ["O", 0.4287, 0.9801, 0.2389], ["O", 0.7964, 0.8319, 0.713], ["O", 0.3747, 0.803, 0.4418], ["Nb", 0.7048, 0.3252, 0.3422], ["O", 0.7506, 0.658, 0.6573], ["B", 0.6882, 0.0866, 0.0845], ["O", 0.046, 0.9774, 0.1752], ["B", 0.74, 0.7234, 0.4036], ["B", 0.2631, 0.1817, 0.8225], ["O", 0.737, 0.176, 0.0585], ["B", 0.1183, 0.2327, 0.29], ["B", 0.8455, 0.5762, 0.0478], ["O", 0.0175, 0.0796, 0.6118], ["O", 0.7014, 0.7793, 0.3202], ["O", 0.6222, 0.0836, 0.1767], ["O", 0.1943, 0.8249, 0.4796], ["O", 0.5613, 0.2808, 0.2792], ["O", 0.8299, 0.528, 0.4888], ["O", 0.2171, 0.4037, 0.9952], ["O", 0.0712, 0.7966, 0.2228], ["B", 0.9432, 0.3206, 0.3706], ["O", 0.8157, 0.3103, 0.9427], ["O", 0.8577, 0.3263, 0.304], ["O", 0.0612, 0.5461, 0.5675], ["O", 0.2343, 0.6827, 0.247], ["O", 0.8481, 0.4949, 0.9766], ["Nb", 0.8068, 0.0426, 0.3566], ["B", 0.7644, 0.825, 0.2432], ["O", 0.7356, 0.3947, 0.0916], ["O", 0.9476, 0.8411, 0.0884], ["B", 0.5032, 0.3194, 0.6777], ["B", 0.2491, 0.491, 0.0517], ["B", 0.7998, 0.3968, 0.0005], ["O", 0.2499, 0.5865, 0.9976], ["O", 0.6451, 0.237, 0.9067], ["O", 0.6245, 0.1507, 0.7373], ["B", 0.1262, 0.5735, 0.652], ["B", 0.0249, 0.0709, 0.2278], ["O", 0.8004, 0.1279, 0.8855], ["O", 0.2175, 0.2689, 0.8704], ["O", 0.3347, 0.5266, 0.3682], ["O", 0.9255, 0.1766, 0.7508], ["O", 0.2919, 0.8867, 0.1477], ["O", 0.0732, 0.2493, 0.6622], ["O", 0.1988, 0.5014, 0.6895], ["O", 0.9904, 0.5758, 0.3967], ["O", 0.3671, 0.1832, 0.2296], ["B", 0.0686, 0.5343, 0.4601], ["B", 0.2589, 0.3113, 0.9624], ["O", 0.7167, 0.9138, 0.859], ["O", 0.3018, 0.4696, 0.5347], ["B", 0.0011, 0.1667, 0.6759], ["O", 0.6192, 0.5478, 0.5796], ["O", 0.5422, 0.4156, 0.4098], ["B", 0.6868, 0.6353, 0.5745], ["O", 0.34, 0.2569, 0.0137], ["B", 0.6006, 0.2295, 0.8122], ["B", 0.488, 0.3693, 0.3093], ["B", 0.3124, 0.669, 0.0311], ["B", 0.3744, 0.1615, 0.9737], ["O", 0.8866, 0.0345, 0.4831], ["O", 0.482, 0.4577, 0.233], ["O", 0.5535, 0.9891, 0.912], ["O", 0.0606, 0.9598, 0.4753], ["O", 0.4518, 0.6835, 0.3154], ["B", 0.1006, 0.867, 0.5155], ["O", 0.2712, 0.9156, 0.3295], ["B", 0.2596, 0.4938, 0.4347], ["O", 0.602, 0.0692, 0.5718], ["Nb", 0.3861, 0.5704, 0.2276]]}, "structure_after_r2scan": {"lattice_angstrom": [[12.22, 0.292, 0.851], [0.292, 12.647, -0.531], [0.851, -0.531, 13.284]], "sites_fractional": [["B", 0.1208, 0.2751, 0.7216], ["B", 0.334, 0.2466, 0.2986], ["B", 0.9236, 0.7266, 0.0951], ["O", 0.4473, 0.4408, 0.6343], ["O", 0.778, 0.3674, 0.4401], ["B", 0.7501, 0.4627, 0.1621], ["B", 0.9873, 0.045, 0.5183], ["B", 0.4433, 0.9986, 0.9853], ["O", 0.9663, 0.3792, 0.3699], ["O", 0.0218, 0.8454, 0.5851], ["O", 0.1777, 0.4872, 0.4098], ["B", 0.8007, 0.1158, 0.7655], ["O", 0.9757, 0.0668, 0.28], ["O", 0.6863, 0.9998, 0.9956], ["O", 0.7536, 0.1641, 0.3317], ["O", 0.8398, 0.9162, 0.2581], ["O", 0.9314, 0.6363, 0.0306], ["B", 0.4378, 0.7082, 0.4498], ["B", 0.3987, 0.8287, 0.075], ["O", 0.8022, 0.0185, 0.7097], ["B", 0.1799, 0.726, 0.2819], ["O", 0.5001, 0.3477, 0.7701], ["O", 0.4462, 0.6576, 0.5361], ["O", 0.6797, 0.6969, 0.4596], ["O", 0.0944, 0.7088, 0.678], ["B", 0.3717, 0.909, 0.2583], ["O", 0.4519, 0.8998, 0.0193], ["O", 0.9042, 0.7383, 0.6817], ["O", 0.224, 0.2624, 0.2971], ["Nb", 0.5265, 0.1014, 0.2669], ["O", 0.3899, 0.7294, 0.0296], ["O", 0.144, 0.1939, 0.7796], ["O", 0.8659, 0.7026, 0.377], ["B", 0.61, 0.0566, 0.4687], ["O", 0.5381, 0.0948, 0.4067], ["O", 0.6984, 0.9924, 0.4251], ["B", 0.6989, 0.2278, 0.925], ["O", 0.514, 0.2615, 0.6019], ["O", 0.3862, 0.3092, 0.3626], ["B", 0.5651, 0.1732, 0.6344], ["B", 0.1993, 0.4309, 0.6459], ["O", 0.1604, 0.1028, 0.2224], ["Nb", 0.4939, 0.5092, 0.5189], ["B", 0.6359, 0.9913, 0.9093], ["O", 0.056, 0.2648, 0.2282], ["O", 0.8271, 0.5368, 0.1473], ["O", 0.3535, 0.0646, 0.0216], ["B", 0.0656, 0.837, 0.173], ["B", 0.8019, 0.7536, 0.6519], ["B", 0.9177, 0.613, 0.4009], ["O", 0.7055, 0.4459, 0.2596], ["B", 0.7423, 0.9341, 0.7353], ["O", 0.8247, 0.7592, 0.1506], ["B", 0.2988, 0.8528, 0.4296], ["O", 0.1907, 0.3554, 0.7131], ["B", 0.0075, 0.7655, 0.6479], ["O", 0.2518, 0.1289, 0.8985], ["O", 0.4388, 0.615, 0.1513], ["B", 0.8688, 0.4269, 0.4192], ["O", 0.2797, 0.4891, 0.204], ["O", 0.4624, 0.9672, 0.2547], ["O", 0.745, 0.8478, 0.6647], ["O", 0.3955, 0.8097, 0.4528], ["Nb", 0.7173, 0.3185, 0.3226], ["O", 0.7574, 0.6647, 0.6116], ["B", 0.6692, 0.0933, 0.0565], ["O", 0.0938, 0.9378, 0.1733], ["B", 0.7529, 0.7273, 0.3837], ["B", 0.1838, 0.2069, 0.8697], ["O", 0.6725, 0.1911, 0.0281], ["B", 0.1481, 0.2102, 0.2492], ["B", 0.8712, 0.549, 0.0473], ["O", 0.0098, 0.1018, 0.6022], ["O", 0.7185, 0.7843, 0.3115], ["O", 0.6417, 0.0785, 0.162], ["O", 0.2036, 0.8371, 0.4928], ["O", 0.5745, 0.2629, 0.2844], ["O", 0.8549, 0.534, 0.4401], ["O", 0.1981, 0.4183, 0.062], ["O", 0.1007, 0.7759, 0.2502], ["B", 0.9639, 0.3152, 0.2807], ["O", 0.7801, 0.3093, 0.9234], ["O", 0.8641, 0.3058, 0.2458], ["O", 0.063, 0.5807, 0.551], ["O", 0.256, 0.677, 0.3146], ["O", 0.8563, 0.4744, 0.9714], ["Nb", 0.8325, 0.0417, 0.3532], ["B", 0.795, 0.8217, 0.2392], ["O", 0.7191, 0.4011, 0.0845], ["O", 0.0155, 0.7842, 0.1026], ["B", 0.4861, 0.348, 0.6712], ["B", 0.2602, 0.4901, 0.1062], ["B", 0.7846, 0.3922, 0.9897], ["O", 0.2999, 0.57, 0.0487], ["O", 0.5983, 0.2742, 0.892], ["O", 0.5892, 0.1758, 0.7314], ["B", 0.112, 0.607, 0.6375], ["B", 0.075, 0.0363, 0.2262], ["O", 0.7401, 0.1336, 0.8567], ["O", 0.1561, 0.2985, 0.932], ["O", 0.3573, 0.5052, 0.439], ["O", 0.8668, 0.192, 0.7254], ["O", 0.3493, 0.848, 0.1749], ["O", 0.0309, 0.2729, 0.6721], ["O", 0.1722, 0.5351, 0.6802], ["O", 0.0294, 0.6013, 0.3845], ["O", 0.396, 0.167, 0.2364], ["B", 0.0908, 0.5531, 0.4495], ["B", 0.2091, 0.3195, 0.0151], ["O", 0.6786, 0.9274, 0.8251], ["O", 0.2404, 0.4019, 0.5471], ["B", 0.9654, 0.1871, 0.6668], ["O", 0.6332, 0.5485, 0.5462], ["O", 0.5508, 0.3952, 0.4157], ["B", 0.6943, 0.6376, 0.5393], ["O", 0.2733, 0.2397, 0.0475], ["B", 0.5641, 0.2645, 0.8019], ["B", 0.493, 0.3478, 0.3315], ["B", 0.3765, 0.638, 0.0756], ["B", 0.2945, 0.1442, 0.9887], ["O", 0.8937, 0.0647, 0.476], ["O", 0.4802, 0.4315, 0.2626], ["O", 0.5265, 0.0303, 0.9188], ["O", 0.0669, 0.97, 0.4706], ["O", 0.4699, 0.6492, 0.3584], ["B", 0.1002, 0.8842, 0.5167], ["O", 0.297, 0.9075, 0.3455], ["B", 0.2599, 0.4602, 0.4656], ["O", 0.5965, 0.0847, 0.5708], ["Nb", 0.3934, 0.5531, 0.273]]}, "run_times": ["r²SCAN and HSE06 on the channel's crystal in our DFT code (4 atoms): 11 s on 16 vCPUs (Intel Xeon).", "melt, quench and vibrations of the glass with PET-MAD, 6 runs (130 atoms): 2,353 to 3,696 s each on 4 vCPUs (AMD EPYC).", "r²SCAN relaxation of the glass in our DFT code, 6 runs (130 atoms): 389 to 1,082 s each on 16 vCPUs (AMD EPYC, Intel Xeon).", "levels of the glass in our DFT code, once with HSE06 and twice with dielectric-dependent PBE0, 6 runs (130 atoms): 243 to 851 s each on 16 vCPUs (AMD EPYC, Intel Xeon).", "melt and quench of the insulator on the channel with PET-MAD, 10 runs (307 atoms): 897 to 2,189 s each on 16 vCPUs (AMD EPYC, Intel Xeon).", "r²SCAN relaxation of the stack in our DFT code, 10 runs (397 atoms): 556 to 1,227 s each on 16 vCPUs (AMD EPYC, Intel Xeon)."]}